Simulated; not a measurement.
{"formula": "VSi2", "space_group": "P6_422", "property": "sound speeds, the Debye temperature, and rough estimates of the thermal conductivity", "method": {"name": "Christoffel's equation for sound, starting from the crystal as relaxed in r²SCAN+D4", "program": "dft", "run_in": "r²SCAN+D4", "by_quantity": ["Debye temperature, longitudinal speed of sound, transverse speed of sound: r²SCAN+D4, from the elastic constants"], "in_general": "The elastic constants, from strained cells in the ground state's own method, give the speeds and the Debye temperature. Cahill's model gives the conductivity of a glass, and Slack's formula a rough one for the crystal, with no scattering calculated and the anharmonicity guessed from Poisson's ratio. In our test on 51 measured crystals, with r²SCAN's elastic constants, Slack's was typically off by a factor of 2.6, either way. The ground state's own program gives the stresses. Our own scripts fit the elastic constants to them, and apply the published formulas."}, "structure": {"cell": {"a": 4.514, "c": 6.308}, "sites": [["V", "3c", 0.5, 0, 0], ["Si", "6i", 0.1627, 0.3254, 0]], "relaxed_in": "r²SCAN+D4", "starting_structure": "a measured one from the Crystallography Open Database"}, "values": {"longitudinal_sound_speed_of_a_polycrystal_in_km/s": 9.32, "shear_sound_speed_of_a_polycrystal_in_km/s": 5.9, "Debye_mean_of_the_sound_speeds_in_km/s": 6.49, "highest_sound_speed_in_any_direction_in_km/s": 10.0, "lowest_sound_speed_in_any_direction_in_km/s": 5.56, "acoustic_impedance_of_a_polycrystal_in_MRayl": 44.7, "Debye_temperature_from_the_elastic_constants_in_K": 835, "least_lattice_thermal_conductivity_at_300_K_by_Cahill's_model_in_W/(m_K)": 1.51, "lattice_thermal_conductivity_at_300_K_by_Slack's_formula_in_W/(m_K)": null}, "notes_on_the_results": {"notes": ["Sound, from the elastic constants by the DFT code's r²SCAN+D4: in a polycrystal 9.32 km/s lengthwise and 5.90 in shear, from a bulk modulus of 194 GPa, a shear modulus of 167 GPa and a density of 4.79 g/cm³. Its acoustic impedance is 44.7 MRayl.", "The three waves' speeds in km/s are 9.32, 6.10 and 5.56 along a; 10.00, 5.56 and 5.56 along c. Over all directions they range from 5.56 to 10.00.", "Debye temperature: 835 K, from a mean speed of 6.49 km/s, which is over the single crystal's directions and weights the slowest waves most.", "Cahill's model gives 1.51 W/(m K) at 300 K for the conductivity that its lattice would have as a glass, which is roughly the least that it could have.", "In r²SCAN+D4 it is a metal, whose electrons carry and scatter heat, so Slack's estimate is left out.", "A scan of these strained cells with the program dftd4 found no sharp step in D4."]}, "run_times": {"this_calculation": ["r²SCAN+D4 relaxation in a fixed cell for the elastic constants, 6 runs (9 atoms, 2,475 k-points, spin-polarised): from 42 s (3 steps) to 4.5 min (5 steps) on 16 vCPUs (AMD EPYC), summing to 13 min.", "dftd4, D4 dispersion coefficients under strain (9 atoms): 1 s on 4 vCPUs (AMD EPYC).", "Together these used 3.4 vCPU-hours."]}}